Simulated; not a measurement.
{"formula": "Fe3Pt4Ga", "space_group": "Pmmm", "property": "Bader charges", "method": {"name": "r²SCAN, with Bader's analysis of the density", "program": "our DFT code", "known_error": "In our tests on over 100 crystals, our DFT code's and VASP's mean charges of an element differed by 0.01 e in the median, and by about 0.3 e at most, in perchlorates, where our DFT code's match a calculation with all the electrons."}, "notes": ["Sites are numbered by element in the order of the structure's list, and are given only where an element's atoms differ by 0.05 e or more.", "A Bader charge is not an oxidation state: in a salt it's usually smaller, and in an alloy it also counts how the atoms share the space.", "Our own script averages the atoms' charges, and gives any maximum of the density on a bond between two like atoms of a non-metal or metalloid to those atoms.", "Electrons between the atoms, as in an electride, count as an atom's unless the density has a maximum there.", "The values leave out spin–orbit coupling.", "The remaining notes are on the crystal's structure and ground state.", "r²SCAN puts the magnetic metals Cr, Fe and Co too low in energy beside many of their compounds, so one that has been made can seem unstable, most of all where that element is among its competing phases.", "r²SCAN can give a metal moments that are too large, or that the real one lacks, and can choose the wrong order."], "values": {"mean_charges_e": {"Fe": 0.79, "Pt": -0.79, "Ga": 0.77}, "charges_of_unlike_sites_e": {"Fe1": 0.73, "Fe2": 0.83}, "mean_basin_volumes_Å3": {"Fe": 10.0, "Pt": 18.0, "Ga": 11.0}}, "structure": {"cell": {"a": 3.683, "b": 3.926, "c": 7.817}, "sites": [["Fe", "1a", 0, 0, 0], ["Fe", "2r", 0, 0.5, 0.2393], ["Pt", "1f", 0.5, 0.5, 0], ["Pt", "1h", 0.5, 0.5, 0.5], ["Pt", "2s", 0.5, 0, 0.2482], ["Ga", "1c", 0, 0, 0.5]], "relaxed_in": "r²SCAN", "starting_structure": "a calculated one from the Alexandria database"}, "ground_state": {"method": "r²SCAN", "program": "our DFT code", "energy_above_hull_meV_per_atom": 31, "magnetic_order": "ferromagnetic"}, "run_times": {"this_property": ["Our DFT code, r²SCAN single point with Bader charges (8 atoms, 800 k-points, spin-polarised): 43 s on 16 vCPUs (AMD EPYC)."]}}